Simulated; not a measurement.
{"material": "amorphous SiO₂/largely crystalline HfO₂ with an oxide layer of 75% Mo and 25% Te", "family": "dipole layers between amorphous silica and largely crystalline hafnia", "design": {"dopant": "Te", "codopant": "Mo", "share": 75}, "added_cations_1e14_per_cm2": {"Mo": 5.44, "Te": 1.81}, "method": "Learned potentials made this structure. NEP89 quenched the two films, and PET-MAD relaxed them, and then, with every mass set to 25 u, melted the middle of the stack at 5000 K, held it at 3200 K for 4.5 ps, cooled it to 1400 K in 9 ps and then to 100 K, and relaxed it. r²SCAN at 500 eV (PAW, Γ point, dipole correction) then relaxed it for up to 12 steps, towards 0.12 eV/Å. Atoms tagged 0 stayed where the potentials put them, and those tagged 2 moved as one body. The undoped stacks' and crystalline oxides' values were calculated beforehand in the DFT code, with the same PAW files. A threshold shift is the vacuum step of a blank, which is the same stack with a layer of HfO₂, less this stack's.", "check_against_measurements": "This method missed its check: for six elements, differences between mean shifts were 0.32 V off, where 0.25 was allowed and predicting no change gives 0.44. That supports a large change's direction, and not its size. The other quantities are unchecked. No measured shift was compared for Mo. No measured shift was compared for Te.", "limits": "There is no silicon channel, gate metal or fixed charge, and the layer was put at the interface by hand. The potentials have no explicit long-range electrostatics. PET-MAD's energies favour large dipoles more than r²SCAN's do, so it probably exaggerates differences between layers. The slab's free faces can set its gap. The melt's height is fixed by an assumed volume for each oxide, which the added thickness mostly repeats.", "note": "This is one small glass. Its step scatters from glass to glass by 0.6 to 1.2 V, depending on the layer, so only the mean of many is a prediction. A state's shares are as the DFT code divides it among the atoms, and another division would give other shares.", "zero_of_the_shifts": "The blank only adds HfO₂ to HfO₂, which should shift nothing, yet its vacuum step lies 0.26 ± 0.05 V from that of the stack with no layer, for an unknown cause. So the zero of these shifts is unsure by about that much, and those from the blank were mostly more negative than the measured ones.", "threshold_shift_of_all_cells_V": {"mean": -0.479, "standard_error": 0.072, "cells": 123, "mean_from_the_stack_with_no_layer": -0.195}, "r2SCAN": {"vacuum_step_hafnia_less_silica_eV": -1.645, "slab_gap_eV": 2.266, "highest_filled_state_shares": {"O": 0.75, "Si": 0.0, "Hf": 0.04, "Mo": 0.01, "Te": 0.19}, "lowest_empty_state_shares": {"O": 0.37, "Si": 0.01, "Hf": 0.02, "Mo": 0.6, "Te": 0.0}, "threshold_shift_V": 0.378, "largest_force_left_eV_per_angstrom": 0.464, "dopants": {"Mo": {"effective_coordination_number": 4.12, "oxygen_bond_angstrom": 1.798, "share_of_its_oxygens_on_Si": 0.12, "share_of_its_oxygens_on_Hf": 0.46}, "Te": {"effective_coordination_number": 4.06, "oxygen_bond_angstrom": 2.004, "share_of_its_oxygens_on_Si": 0.11, "share_of_its_oxygens_on_Hf": 0.78}}, "Si_O_Si_bridges": 46, "oxygens_on_one_Si": 4, "O_O_bonds": 0}, "structure_from_the_learned_potentials": {"cell_angstrom": [10.5, 10.5, 30.0], "elements": "O O Si O O O O O O Si Si O Si Si Si O O O Si O O O Si O O O Si Si O O Si O O O Si O Si O O Si O O O O O Si O Si O Si Si O O Si Si Si O O O O O Si O O O O Si Si O O O O Hf O O Hf Hf O O Hf O O O Hf O O O O O O O O O Hf O O O Hf Hf O O Hf O Hf O O Hf O Hf O Hf O O O Hf O Hf Hf O O O O O Hf Hf O Hf Hf Hf Hf O O O O O O Hf O O O O Hf O O O O O O O O Mo O Mo O O O O O O O O Te Mo O O O Te O Mo O O Mo O Mo", "tags": "011110111000001011111011111000010110111000100010011000110110111011010101211221211111222112112222112221111222212121111222221121121111112211222222111111111111111111111111111111", "positions_angstrom": [[4.499, 5.243, 7.842], [2.093, 2.525, 9.337], [1.746, 1.417, 12.429], [5.319, 9.854, 17.255], [3.401, 5.492, 12.686], [5.368, 9.921, 7.671], [1.708, 1.543, 14.055], [9.645, 0.283, 9.96], [10.346, 6.718, 9.822], [0.792, 3.009, 8.492], [7.914, 2.068, 6.218], [8.447, 5.785, 8.351], [2.76, 0.124, 5.477], [0.438, 2.083, 5.707], [8.756, 6.771, 9.571], [2.792, 8.955, 5.064], [1.282, 6.867, 12.001], [8.367, 8.376, 9.394], [0.445, 7.736, 10.929], [8.068, 6.264, 10.953], [1.488, 8.664, 10.143], [0.823, 3.657, 5.323], [6.517, 6.441, 11.325], [6.101, 1.187, 9.67], [9.762, 8.665, 11.555], [8.211, 2.183, 11.076], [2.79, 3.284, 10.574], [3.788, 9.513, 7.865], [1.086, 4.467, 7.773], [6.609, 2.054, 5.213], [2.963, 7.455, 5.895], [5.781, 6.077, 9.926], [4.731, 3.863, 5.587], [6.911, 2.67, 14.773], [4.409, 5.397, 9.44], [4.02, 1.155, 5.059], [2.411, 5.844, 11.464], [3.67, 8.475, 11.725], [6.186, 7.956, 11.802], [8.201, 5.135, 6.894], [9.337, 1.757, 5.464], [6.716, 5.608, 6.325], [0.295, 1.85, 11.803], [8.079, 3.522, 6.922], [2.84, 0.066, 7.097], [6.01, 0.874, 8.087], [4.203, 3.916, 10.1], [5.057, 2.26, 5.745], [9.622, 5.495, 6.124], [9.706, 1.797, 10.595], [6.932, 1.187, 11.064], [3.342, 8.028, 7.372], [1.396, 0.926, 5.017], [5.08, 5.308, 6.312], [2.758, 9.413, 10.78], [4.766, 5.803, 13.48], [7.493, 1.018, 7.408], [2.139, 10.486, 11.819], [2.959, 2.358, 11.876], [1.676, 6.366, 5.912], [3.208, 6.297, 10.094], [4.949, 8.523, 12.713], [10.02, 2.91, 9.458], [4.261, 6.503, 5.514], [3.596, 9.824, 9.463], [6.028, 5.45, 12.513], [0.707, 5.04, 6.261], [8.796, 9.497, 10.523], [0.707, 1.94, 7.289], [1.733, 4.446, 11.022], [5.08, 1.998, 7.358], [6.032, 1.655, 12.329], [9.021, 4.549, 23.444], [5.473, 10.094, 21.267], [7.087, 7.5, 19.645], [3.77, 1.962, 24.549], [7.27, 1.963, 24.551], [4.125, 7.566, 19.835], [5.519, 5.911, 24.924], [2.268, 8.713, 19.753], [2.162, 10.124, 21.341], [5.539, 5.118, 21.23], [3.765, 4.34, 19.631], [8.863, 8.691, 19.626], [0.266, 8.685, 23.168], [9.022, 3.107, 24.973], [3.769, 8.685, 23.165], [5.435, 4.234, 17.574], [5.646, 7.146, 17.397], [3.774, 5.963, 22.966], [9.421, 4.075, 14.655], [0.354, 9.437, 19.752], [7.264, 8.684, 23.166], [9.014, 9.797, 23.451], [7.268, 5.965, 22.966], [9.015, 0.663, 24.924], [1.929, 4.703, 21.395], [3.565, 5.931, 20.834], [5.517, 9.801, 23.454], [7.274, 3.434, 23.158], [2.019, 3.104, 24.967], [0.228, 0.73, 20.754], [5.449, 2.189, 21.168], [4.004, 0.769, 17.253], [9.07, 4.683, 21.314], [0.27, 5.965, 22.964], [5.522, 4.551, 23.442], [5.518, 0.666, 24.93], [0.266, 7.208, 24.554], [8.911, 9.993, 21.275], [3.768, 7.209, 24.554], [4.789, 7.385, 13.871], [9.014, 8.353, 24.978], [3.35, 5.886, 16.805], [8.885, 3.232, 19.356], [10.464, 1.955, 16.119], [7.465, 6.01, 20.883], [0.268, 1.962, 24.548], [2.018, 5.909, 24.92], [3.772, 3.433, 23.156], [2.018, 0.662, 24.921], [0.266, 0.714, 22.965], [0.268, 3.823, 19.309], [7.195, 0.824, 20.824], [7.264, 7.209, 24.555], [0.701, 4.74, 16.824], [2.147, 3.409, 18.887], [2.018, 9.796, 23.449], [5.572, 8.751, 18.857], [5.639, 3.492, 19.597], [2.451, 2.673, 16.937], [7.114, 2.104, 19.247], [1.936, 1.883, 20.233], [8.527, 3.491, 17.278], [3.776, 0.714, 22.967], [2.018, 8.352, 24.977], [3.856, 0.908, 20.795], [1.875, 7.29, 21.163], [7.265, 0.715, 22.967], [0.27, 3.434, 23.154], [5.515, 8.356, 24.983], [2.022, 4.548, 23.442], [9.018, 5.911, 24.922], [5.52, 3.109, 24.969], [4.809, 4.971, 14.839], [10.486, 9.98, 15.532], [9.072, 1.971, 20.966], [1.929, 8.124, 17.799], [2.2, 10.469, 16.987], [7.371, 4.634, 19.454], [5.987, 0.996, 14.107], [7.237, 9.93, 19.327], [9.545, 0.468, 17.053], [4.212, 2.002, 18.859], [4.725, 1.291, 15.393], [9.932, 1.26, 18.695], [5.064, 9.988, 13.352], [0.705, 7.294, 15.925], [7.157, 5.419, 15.756], [9.182, 7.259, 21.084], [9.959, 6.774, 18.46], [0.321, 5.912, 20.878], [5.045, 5.659, 16.615], [2.513, 8.978, 14.709], [9.338, 9.296, 17.682], [3.76, 10.035, 19.241], [1.286, 3.009, 15.369], [7.305, 0.048, 14.488], [1.463, 9.063, 16.01], [7.971, 0.893, 16.73], [7.518, 10.174, 11.254], [0.898, 6.339, 17.524], [1.935, 5.803, 18.984], [8.002, 3.885, 15.616]]}, "structure_after_r2SCAN": {"cell_angstrom": [10.5, 10.5, 30.0], "elements": "O O Si O O O O O O Si Si O Si Si Si O O O Si O O O Si O O O Si Si O O Si O O O Si O Si O O Si O O O O O Si O Si O Si Si O O Si Si Si O O O O O Si O O O O Si Si O O O O Hf O O Hf Hf O O Hf O O O Hf O O O O O O O O O Hf O O O Hf Hf O O Hf O Hf O O Hf O Hf O Hf O O O Hf O Hf Hf O O O O O Hf Hf O Hf Hf Hf Hf O O O O O O Hf O O O O Hf O O O O O O O O Mo O Mo O O O O O O O O Te Mo O O O Te O Mo O O Mo O Mo", "tags": "011110111000001011111011111000010110111000100010011000110110111011010101211221211111222112112222112221111222212121111222221121121111112211222222111111111111111111111111111111", "positions_angstrom": [[4.499, 5.243, 7.842], [2.095, 2.474, 9.307], [1.763, 1.216, 12.351], [5.238, 9.091, 17.341], [3.44, 5.365, 12.667], [5.368, 9.921, 7.671], [1.751, 1.14, 13.981], [9.673, 0.23, 9.92], [10.361, 6.607, 9.82], [0.792, 3.009, 8.492], [7.914, 2.068, 6.218], [8.447, 5.785, 8.351], [2.76, 0.124, 5.477], [0.438, 2.083, 5.707], [8.778, 6.713, 9.588], [2.792, 8.955, 5.064], [1.292, 6.742, 11.98], [8.409, 8.31, 9.392], [0.491, 7.625, 10.897], [8.1, 6.17, 10.961], [1.556, 8.483, 10.064], [0.823, 3.657, 5.323], [6.552, 6.31, 11.344], [6.111, 1.156, 9.678], [9.844, 8.608, 11.511], [8.233, 2.093, 11.094], [2.808, 3.166, 10.57], [3.788, 9.513, 7.865], [1.086, 4.467, 7.773], [6.609, 2.054, 5.213], [2.963, 7.455, 5.895], [5.788, 5.95, 9.964], [4.731, 3.863, 5.587], [6.972, 2.319, 14.791], [4.417, 5.296, 9.444], [4.02, 1.155, 5.059], [2.424, 5.717, 11.469], [3.717, 8.307, 11.663], [6.233, 7.825, 11.825], [8.201, 5.135, 6.894], [9.337, 1.757, 5.464], [6.716, 5.608, 6.325], [0.316, 1.725, 11.792], [8.079, 3.522, 6.922], [2.84, 0.066, 7.097], [6.01, 0.874, 8.087], [4.218, 3.805, 10.089], [5.057, 2.26, 5.745], [9.622, 5.495, 6.124], [9.724, 1.732, 10.581], [6.957, 1.093, 11.061], [3.342, 8.028, 7.372], [1.396, 0.926, 5.017], [5.08, 5.308, 6.312], [2.799, 9.247, 10.728], [4.795, 5.656, 13.482], [7.493, 1.018, 7.408], [2.13, 10.295, 11.742], [2.968, 2.182, 11.836], [1.676, 6.366, 5.912], [3.193, 6.164, 10.085], [4.959, 8.348, 12.697], [10.035, 2.88, 9.48], [4.261, 6.503, 5.514], [3.62, 9.785, 9.461], [6.078, 5.319, 12.54], [0.707, 5.04, 6.261], [8.854, 9.434, 10.498], [0.707, 1.94, 7.289], [1.752, 4.306, 11.067], [5.08, 1.998, 7.358], [6.063, 1.472, 12.362], [8.766, 3.65, 23.383], [5.238, 9.205, 21.091], [6.848, 6.747, 19.647], [3.515, 1.063, 24.489], [7.015, 1.064, 24.491], [3.944, 6.834, 20.032], [5.264, 5.012, 24.864], [2.038, 7.776, 19.669], [1.915, 9.23, 21.287], [5.262, 4.227, 21.152], [3.428, 3.602, 19.441], [8.634, 7.874, 19.551], [0.011, 7.786, 23.107], [8.768, 2.208, 24.913], [3.514, 7.786, 23.104], [5.188, 3.436, 17.484], [5.255, 6.394, 17.586], [3.519, 5.064, 22.905], [9.402, 3.892, 14.91], [0.131, 8.56, 19.67], [7.009, 7.784, 23.106], [8.759, 8.898, 23.39], [7.013, 5.066, 22.905], [8.76, -0.236, 24.863], [1.71, 3.905, 21.349], [3.335, 5.114, 20.794], [5.262, 8.902, 23.393], [7.019, 2.536, 23.097], [1.764, 2.205, 24.907], [0.033, -0.166, 20.695], [5.185, 1.329, 21.08], [3.987, 0.01, 17.108], [8.755, 3.825, 21.257], [0.015, 5.066, 22.904], [5.267, 3.652, 23.382], [5.263, -0.233, 24.87], [0.012, 6.309, 24.493], [8.708, 9.132, 21.233], [3.513, 6.31, 24.493], [4.802, 7.23, 13.874], [8.759, 7.454, 24.918], [3.084, 5.102, 16.769], [8.691, 2.53, 19.436], [10.23, 1.227, 15.92], [7.221, 5.201, 20.832], [0.013, 1.062, 24.487], [1.762, 5.01, 24.86], [3.517, 2.534, 23.095], [1.763, -0.237, 24.86], [0.011, -0.185, 22.904], [0.126, 2.974, 19.397], [6.999, 0.052, 20.774], [7.009, 6.31, 24.494], [0.86, 3.92, 17.209], [1.912, 2.485, 18.777], [1.762, 8.897, 23.388], [5.346, 8.065, 19.025], [5.368, 2.7, 19.518], [2.26, 1.738, 16.844], [6.929, 1.388, 19.245], [1.731, 1.003, 20.197], [8.516, 2.854, 17.368], [3.521, -0.185, 22.906], [1.763, 7.453, 24.916], [3.584, 0.039, 20.713], [1.617, 6.504, 21.349], [7.01, -0.184, 22.907], [0.015, 2.535, 23.093], [5.26, 7.457, 24.922], [1.767, 3.649, 23.382], [8.763, 5.012, 24.862], [5.266, 2.21, 24.908], [4.825, 4.741, 14.795], [10.302, 9.214, 15.481], [8.882, 1.091, 20.904], [1.734, 7.47, 17.592], [2.358, 9.606, 16.422], [7.096, 3.893, 19.368], [6.1, 0.708, 14.1], [7.089, 9.192, 19.294], [9.342, -0.275, 16.994], [3.974, 1.185, 18.801], [4.912, 0.808, 15.502], [9.883, 0.46, 18.599], [5.036, 9.805, 13.338], [0.528, 6.43, 15.835], [7.051, 4.934, 16.092], [8.945, 6.422, 21.013], [9.749, 6.011, 18.293], [0.176, 5.199, 20.878], [4.802, 4.97, 16.667], [2.07, 7.998, 14.275], [9.077, 8.567, 17.603], [3.418, 9.205, 19.136], [1.116, 2.331, 15.397], [7.43, -0.277, 14.288], [1.31, 8.275, 15.747], [7.773, 0.243, 16.78], [7.555, 10.083, 11.209], [0.771, 5.681, 17.477], [1.759, 5.614, 19.122], [7.984, 3.489, 15.791]]}, "run_times": ["melt and quench of 2 cells with the learned potential PET-MAD, 64 runs (174 atoms): 2,649 to 7,517 s each on 4 vCPUs (AMD EPYC, Intel Xeon).", "r²SCAN relaxation, 128 runs (174 atoms): 119 to 996 s each on 16 vCPUs (AMD EPYC, Intel Xeon).", "HSE06 single point, 4 runs (174 atoms): 611 to 1,104 s each on 16 vCPUs (AMD EPYC, Intel Xeon)."]}